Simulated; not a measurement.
{"title": "Diffusion of Ir through Al, by vacancies", "series": ["Guests in Al, on the host's site", "Ir in elemental metals, on the host's site"], "method": "Plane-wave PAW DFT in our DFT code, in a neutral periodic cell of the ideal crystal, of fixed size, at 0 K, with no zero-point energy or spin–orbit coupling. The learned potential PET-MAD-S 1.6 proposed starting structures, and gives none of the values. r²SCAN relaxed them with quicker settings: a 2×2×2 k-mesh, a smearing of 0.2 eV, coarser grids, larger cores for a host's late metals, and plane waves that fade out around 390 eV. r²SCAN's energies are single points at those structures, on a 9×9×9 mesh (interpolated from a coarser one) with that cutoff at 570 eV and a search for lower electronic and magnetic states, and are extrapolated from a smearing of 0.1 eV to none. PBEsol, RPBE and optB86b-vdW gave single points on the coarse mesh, with spin only where r²SCAN has moments and with those structures stretched to each one's own lattice, and take r²SCAN's correction for the mesh.", "search": "The potential found 4 forms and tried 30 paths between them. r²SCAN then made 5 relaxations, screened the saddles that could matter by single points, and made 4 climbing-image elastic bands, from bent starts. No saddle's vibrations were calculated. The search allows one vacancy, within 5.1 Å of the guest, and at most one host atom on a wrong site, so it leaves out clusters of vacancies. This is diffusion through the perfect lattice, while in a real film grain boundaries are often much faster.", "definitions": "The migration barrier is the highest saddle of the lowest path found on which the guest can travel without end, over the defect's lowest form. The pair has to travel as a whole, so the vacancy must also get round the guest, or leave it and come back. A binding energy is positive where the two attract. The activation energies are the highest saddle over the lone guest on its site, with and without the cost of making the vacancy, and hold at low temperature while few guests are paired. But where a vacancy costs less than the binding energy, most guests on these sites are paired in equilibrium, so the one with equilibrium vacancies counts from the pair, and equals the migration barrier. Clusters aren't allowed for. A guest that prefers another sort of site has to pay that difference too. A removed host atom joins the host. A relaxation volume is by how much the defect would swell a free crystal, and directions are on the conventional cell's three axes.", "known_errors": "Against measurements, the main method's activation energies were 7% off on average (0.23 eV, and at worst 32% too low, for Pt in Pt) for self-diffusion in 9 metals, and 6% off on average (0.22 eV, and at worst 17% too high, for Al in Zr) for 14 solutes in Ni, W, Ti and Zr. Differences between guests in one host were off by 0.28 eV, which is 74% of their mean size, and 10 of the 11 over 0.3 eV had the right sign. That misses our mark for the differences. The barrier wasn't checked apart from the other terms. In tests, a final mesh 1.6 times as dense moved 9 barriers by 0.01 eV on average (0.4% of their size, and 0.03 eV at most), and 21 vacancies' formation energies by 0.03 eV on average (1.4% of their size, and 0.13 eV at most). Cells of twice the size moved 14 barriers by 0.09 eV on average (3.0% of their size, and 0.39 eV at most), and 12 vacancies' formation energies by 0.07 eV on average (2.3% of their size, and 0.29 eV at most). VASP in our DFT code's place moved 7 barriers by 0.01 eV on average (0.3% of their size, and 0.02 eV at most), and 4 vacancies' formation energies by 0.01 eV on average (0.3% of their size, and 0.02 eV at most). The search can miss a lower path or form. Of 53 routes that a test searched again, twice as hard and with other potentials, 4 ended with a saddle or a resting form over 0.1 eV lower, and 2 with one that much higher, by up to 23% of the barrier. Binding energies are less sure in proportion. The denser mesh moved 7 of them by 0.03 eV on average (9% of their size, and 0.06 eV at most), and the larger cells moved 10 by 0.04 eV (10%, and 0.14 eV at most).", "host": {"name": "Al", "structure": "face-centred cubic", "space_group": "Fm-3m (225)", "r²SCAN lattice constants, Å": [3.995, 3.995, 3.995], "r²SCAN bulk modulus, GPa": 91, "supercell": "108 sites, at least 11.98 Å from their images"}, "values": {"migration barrier, eV": {"r²SCAN": 1.79, "PBEsol": 1.6, "RPBE": 1.44, "optB86b-vdW": 1.45}, "vacancy's formation energy, eV": {"r²SCAN": 0.73, "PBEsol": 0.69, "RPBE": 0.55, "optB86b-vdW": 0.52}, "activation energy with equilibrium vacancies, eV": {"r²SCAN": 2.45, "PBEsol": 2.25, "RPBE": 1.95, "optB86b-vdW": 1.94}, "binding energy of the lowest pair, eV": {"r²SCAN": 0.08, "PBEsol": 0.04, "RPBE": 0.03, "optB86b-vdW": 0.02}, "activation energy at a fixed concentration of vacancies, eV": {"r²SCAN": 1.71, "PBEsol": 1.56, "RPBE": 1.41, "optB86b-vdW": 1.42}, "r²SCAN binding energy of a pair 4.89 Å apart, eV": -0.02, "the path's highest hop that moves the guest": {"in which": "the guest moves 3.11 Å", "its top over the lowest pair, eV": {"r²SCAN": 1.79, "PBEsol": 1.6, "RPBE": 1.44, "optB86b-vdW": 1.45}}, "directions": "That barrier is for travel in all three dimensions.", "agreement": "r²SCAN, PBEsol, RPBE and optB86b-vdW put the migration barrier from 1.44 to 1.79 eV, a spread of 20% of r²SCAN's value."}, "rates": {"about": "Each is log₁₀ of a rate in s⁻¹, as ν exp(−E/kT) with that functional's energy. ν is 2.2 THz, the frequency in a sine-shaped well of the limiting hop's r²SCAN height, length and mass. That leaves out the entropy and the number of equivalent hops, which can add two or more decades, and an error of 0.1 eV is 0.75 decades at 400 °C.", "one pair's passages over the highest saddle": {"100 °C": {"r²SCAN": -11.8, "PBEsol": -9.2, "RPBE": -7.1, "optB86b-vdW": -7.2}, "400 °C": {"r²SCAN": -1.1, "PBEsol": 0.4, "RPBE": 1.6, "optB86b-vdW": 1.5}, "800 °C": {"r²SCAN": 3.9, "PBEsol": 4.8, "RPBE": 5.6, "optB86b-vdW": 5.5}}, "one guest atom's, with equilibrium vacancies": {"100 °C": {"r²SCAN": -20.7, "PBEsol": -18.1, "RPBE": -14.1, "optB86b-vdW": -13.9}, "400 °C": {"r²SCAN": -6.0, "PBEsol": -4.5, "RPBE": -2.3, "optB86b-vdW": -2.2}, "800 °C": {"r²SCAN": 0.8, "PBEsol": 1.8, "RPBE": 3.2, "optB86b-vdW": 3.2}}}, "the lowest form, in r²SCAN": {"form": "The guest is on a site of Al, 0.14 Å from its centre. Empty site: Al (3.0 Å from the guest).", "guest's nearest atoms' distances, Å": {"Al": [2.66, 2.7, 2.71, 2.71, 2.71, 2.76, 2.76, 2.76, 2.76, 2.78, 2.78]}, "guest's moment, μB": 0.0, "relaxation volume, Å³": -12.0, "atoms around the guest (x y z from it, Å)": "Al -1.88 0.00 -1.88; Al 0.10 1.96 -1.86; Al -1.87 1.96 0.10; Al 0.10 -1.96 -1.86; Al -1.87 -1.96 0.10; Al 2.05 1.84 0.15; Al 0.15 1.84 2.05; Al 2.05 -1.84 0.15; Al 0.15 -1.85 2.05; Al 2.05 0.00 -1.88; Al -1.88 0.00 2.05"}, "the highest saddle, in r²SCAN": {"on a hop in which": "the guest moves 3.11 Å", "guest's nearest atoms' distances, Å": {"Al": [2.41, 2.41, 2.52, 2.52, 2.61, 2.61]}, "guest's moment, μB": 0.0, "relaxation volume, Å³": -2.6, "atoms around the guest (x y z from it, Å)": "Al -0.63 2.24 0.63; Al -0.63 -2.24 0.63; Al -0.49 0.00 2.47; Al -2.47 0.00 0.49; Al 1.31 1.84 -1.31; Al 1.31 -1.84 -1.31; Al 1.47 -2.00 2.53; Al 1.47 2.00 2.53"}, "path": {"about": "Energies here are r²SCAN's with the quicker settings, over form A, which is the lowest with the final ones. These hops can be repeated without end, and each round advances the guest by 1.41 Å along [0 1 -1] on average.", "forms": {"A": {"energy, eV": 0.0, "form": "The guest is on a site of Al, 0.14 Å from its centre. Empty site: Al (3.0 Å from the guest)."}}, "hops": [{"from": "A", "to": "A", "in which": "the guest moves 3.11 Å", "top, eV": 1.81}, {"from": "A", "to": "A", "in which": "an atom of Al moves 2.54 Å", "top, eV": 0.51}]}, "run_times": ["r²SCAN relaxation of the perfect supercell, in our DFT code (108 atoms): 19 s on 16 vCPUs (AMD EPYC).", "r²SCAN single points at the full cutoff, on the fine mesh with a search for lower electronic states, and on the coarse mesh, in our DFT code, 7 runs (107 to 108 atoms): 20 to 31 s each on one H100.", "single points in PBEsol, RPBE, optB86b-vdW, in our DFT code, 4 runs (107 to 108 atoms): 12 to 22 s each on one H100.", "relaxations of a reference crystal or molecule in each functional, in our DFT code, 4 runs (1 atoms): 6 to 14 s each on 8 vCPUs (AMD EPYC).", "a search for forms and paths with the learned potential PET-MAD-S 1.6, which only proposes structures (107 atoms): 377 s on 8 vCPUs (Intel Xeon).", "a stretch of the search for the lowest path, which is many r²SCAN relaxations and elastic bands, in our DFT code (107 atoms): 44 s on one H100.", "a search for single sites' forms with the learned potential PET-MAD-S 1.6, which only proposes structures, 2 runs (107 to 108 atoms): 86 to 176 s each on 4 vCPUs (AMD EPYC).", "r²SCAN relaxations of one site, in our DFT code, 2 runs (107 to 108 atoms): 16 to 89 s each on 8 vCPUs (AMD EPYC, Intel Xeon 6975P-C)."]}